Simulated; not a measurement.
{"formula": "CaPb2I6", "space_group": "R-3m", "property": "effective masses", "method": {"name": "r²SCAN+rVV10 without spin–orbit coupling or phonons, as the bare bands' conductivity masses, averaged over each edge's carriers at 300 K", "program": "The DFT code and BoltzTraP2 26.3.1", "known_error": "Without spin–orbit coupling, masses in compounds of Tl, Pb, Bi, Po or At can be far off, and in our tests on two lead chalcogenides were about four times the measured ones or more."}, "notes": ["A carrier's mass is the harmonic mean over directions.", "The distance to the next band is the least at one k-point, among the states within 0.1 eV of the edge.", "Spin–orbit coupling on its heavy atoms can change the masses markedly.", "The remaining notes are on the crystal's structure and ground state.", "Without spin–orbit coupling, the gap in r²SCAN+rVV10 of a halide of Tl or Pb is typically about 10% too narrow.", "With spin–orbit coupling a gap in r²SCAN+rVV10 is usually too narrow, so it needn't be nearer the real one than the gap without."], "values": {"electron_mass_mₑ": 0.42, "electron_masses_by_direction_mₑ": {"in the ab plane": 0.28, "along c": 11}, "electron_density_of_states_mass_mₑ": 0.54, "effective_density_of_conduction_states_at_300_K_per_cm3": 1e+19, "conduction_bottom_at": "Γ", "distance_to_the_next_conduction_band_eV": 0.09, "hole_mass_mₑ": 2.2, "hole_masses_by_direction_mₑ": {"in the ab plane": 2.7, "along c": 1.6}, "hole_density_of_states_mass_mₑ": 2.1, "effective_density_of_valence_states_at_300_K_per_cm3": 7.6e+19, "valence_top_at": "Γ", "distance_to_the_next_valence_band_eV": 0.06}, "structure": {"cell": {"a": 4.529, "c": 63.448}, "sites": [["Ca", "3a", 0, 0, 0], ["Pb", "6c", 0, 0, 0.444], ["I", "6c", 0, 0, 0.0808], ["I", "6c", 0, 0, 0.1927], ["I", "6c", 0, 0, 0.3059]], "relaxed_in": "r²SCAN+rVV10", "starting_structure": "a calculated one, made by putting other elements into a structure from the Materials Project or the Crystallography Open Database and relaxing it with the learned potential PET-OMat"}, "ground_state": {"method": "r²SCAN+rVV10", "program": "dft", "energy_above_hull_meV_per_atom": 2, "magnetic_order": "none"}, "run_times": {"this_property": ["r²SCAN+rVV10 single point with band energies (9 atoms, 25 k-points, bands at 21 k-points): 15 s on 4 vCPUs (Intel Xeon).", "r²SCAN+rVV10 single point with band energies, 5 runs (9 atoms, 25 k-points): from 11 s (bands at 63 k-points) to 17 s (bands at 320 k-points) on 16 vCPUs, summing to 70 s.", "BoltzTraP2, band interpolation and Boltzmann transport (9 atoms, 4 bands, 345 irreducible k-points): 8 s on 4 vCPUs (AMD EPYC).", "Together these used 20 vCPU-minutes."]}}